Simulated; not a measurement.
{"material": "amorphous SiO₂/largely crystalline HfO₂ with an oxide layer of 75% Ga and 25% W", "family": "dipole layers between amorphous silica and largely crystalline hafnia", "design": {"dopant": "W", "codopant": "Ga", "share": 75}, "added_cations_1e14_per_cm2": {"Ga": 5.44, "W": 1.81}, "method": "Learned potentials made this structure. NEP89 quenched the two films, and PET-MAD relaxed them, and then, with every mass set to 25 u, melted the middle of the stack at 5000 K, held it at 3200 K for 4.5 ps, cooled it to 1400 K in 9 ps and then to 100 K, and relaxed it. r²SCAN at 500 eV (PAW, Γ point, dipole correction) then relaxed it for up to 12 steps, towards 0.12 eV/Å. Atoms tagged 0 stayed where the potentials put them, and those tagged 2 moved as one body. The undoped stacks' and crystalline oxides' values were calculated beforehand in the DFT code, with the same PAW files. A threshold shift is the vacuum step of a blank, which is the same stack with a layer of HfO₂, less this stack's.", "check_against_measurements": "This method missed its check: for six elements, differences between mean shifts were 0.32 V off, where 0.25 was allowed and predicting no change gives 0.44. That supports a large change's direction, and not its size. The other quantities are unchecked. No measured shift was compared for Ga. No measured shift was compared for W.", "limits": "There is no silicon channel, gate metal or fixed charge, and the layer was put at the interface by hand. The potentials have no explicit long-range electrostatics. PET-MAD's energies favour large dipoles more than r²SCAN's do, so it probably exaggerates differences between layers. The slab's free faces can set its gap. The melt's height is fixed by an assumed volume for each oxide, which the added thickness mostly repeats.", "note": "This is one small glass. Its step scatters from glass to glass by 0.6 to 1.2 V, depending on the layer, so only the mean of many is a prediction. A state's shares are as the DFT code divides it among the atoms, and another division would give other shares.", "zero_of_the_shifts": "The blank only adds HfO₂ to HfO₂, which should shift nothing, yet its vacuum step lies 0.26 ± 0.05 V from that of the stack with no layer, for an unknown cause. So the zero of these shifts is unsure by about that much, and those from the blank were mostly more negative than the measured ones.", "threshold_shift_of_all_cells_V": {"mean": 0.185, "standard_error": 0.071, "cells": 127, "mean_from_the_stack_with_no_layer": 0.453}, "r2SCAN": {"vacuum_step_hafnia_less_silica_eV": -1.242, "slab_gap_eV": 3.516, "highest_filled_state_shares": {"O": 0.94, "Si": 0.01, "Hf": 0.06, "W": 0.0, "Ga": 0.0}, "lowest_empty_state_shares": {"O": 0.4, "Si": 0.03, "Hf": 0.0, "W": 0.56, "Ga": 0.01}, "threshold_shift_V": 0.788, "largest_force_left_eV_per_angstrom": 0.108, "dopants": {"Ga": {"effective_coordination_number": 4.0, "oxygen_bond_angstrom": 1.864, "share_of_its_oxygens_on_Si": 0.48, "share_of_its_oxygens_on_Hf": 0.43}, "W": {"effective_coordination_number": 4.4, "oxygen_bond_angstrom": 1.808, "share_of_its_oxygens_on_Si": 0.33, "share_of_its_oxygens_on_Hf": 0.22}}, "Si_O_Si_bridges": 41, "oxygens_on_one_Si": 15, "O_O_bonds": 0}, "structure_from_the_learned_potentials": {"cell_angstrom": [10.5, 10.5, 30.0], "elements": "O O Si Si Si O O O Si O O Si O O Si O Si O Si Si O O O O O Si O Si O O O O Si O Si Si O O Si O O O O Si O O O O O O Si O O Si O O O O O O Si O Si O Si Si O O O Si Si O O O O O O O Hf O O Hf O Hf O Hf Hf O Hf O Hf Hf O O Hf O O O Hf O O O O O O Hf O O Hf O O Hf O O Hf O Hf O Hf O Hf Hf Hf O Hf O Hf O O O Hf O O O O O O O O O Hf O O Hf O O W O O O Ga Ga Ga Ga O O Ga O O W Ga O O O O O O", "tags": "11100011100110011011101000011110000000100010011110101111001111101011100022111121112122111221121122212221122111211111211112212211121212112211111211111111111111111111111", "positions_angstrom": [[6.056, 0.509, 11.517], [9.797, 0.865, 10.72], [0.526, 6.272, 11.191], [5.177, 0.056, 7.211], [10.236, 8.836, 7.597], [8.065, 0.122, 8.91], [4.771, 4.764, 14.039], [1.909, 10.233, 10.935], [6.628, 3.372, 11.08], [1.141, 4.42, 7.991], [4.697, 5.555, 6.031], [0.572, 6.724, 16.677], [7.914, 4.284, 10.688], [2.021, 5.082, 5.626], [1.091, 3.98, 6.425], [0.963, 7.736, 11.728], [3.319, 7.341, 13.543], [6.965, 6.523, 7.174], [9.129, 10.098, 10.015], [4.721, 5.053, 9.715], [1.019, 6.352, 9.649], [5.476, 10.496, 8.774], [8.031, 6.738, 9.572], [4.266, 1.364, 6.812], [8.49, 2.088, 7.182], [3.159, 6.142, 6.156], [2.283, 10.496, 5.841], [5.453, 0.98, 10.049], [1.065, 4.834, 11.687], [1.616, 2.392, 10.666], [4.967, 6.631, 9.94], [9.384, 10.019, 6.801], [2.674, 8.983, 6.355], [4.204, 9.258, 6.932], [2.622, 1.268, 6.825], [8.585, 3.684, 6.838], [8.774, 4.814, 8.018], [2.877, 6.382, 7.744], [2.338, 1.085, 10.043], [6.706, 0.15, 6.605], [2.934, 7.616, 5.473], [1.292, 8.655, 7.186], [2.735, 3.385, 12.898], [8.154, 0.487, 7.332], [1.854, 2.555, 6.246], [8.434, 9.22, 11.209], [3.157, 4.68, 9.675], [4.035, 7.805, 14.912], [0.207, 2.563, 12.899], [9.471, 7.399, 7.404], [3.215, 4.465, 13.993], [7.084, 4.106, 6.247], [4.346, 6.945, 12.395], [1.36, 3.272, 12.016], [6.414, 2.272, 9.886], [5.272, 4.266, 10.992], [10.009, 3.853, 5.992], [5.543, 4.683, 8.394], [2.675, 8.776, 13.123], [9.48, 6.214, 11.612], [8.081, 5.874, 10.943], [6.857, 6.346, 11.893], [1.475, 9.215, 12.14], [2.164, 1.002, 8.384], [5.535, 7.146, 11.359], [2.068, 5.464, 8.807], [6.712, 2.834, 12.579], [3.913, 1.328, 10.328], [8.208, 0.456, 13.162], [8.352, 6.4, 8.037], [6.032, 5.204, 6.921], [10.206, 9.215, 9.178], [9.46, 3.354, 22.883], [1.954, 10.215, 22.264], [6.919, 1.896, 21.83], [2.3, 3.454, 18.668], [0.63, 7.995, 15.614], [2.289, 6.28, 16.461], [3.396, 8.615, 22.712], [0.007, 5.412, 20.386], [7.858, 4.456, 20.984], [7.888, 6.608, 15.177], [10.038, 8.698, 24.527], [6.162, 3.745, 21.57], [1.984, 1.62, 24.189], [3.165, 1.578, 22.526], [4.369, 6.858, 16.717], [5.149, 5.7, 21.372], [4.235, 5.37, 19.484], [4.214, 3.397, 22.679], [8.771, 1.436, 22.678], [0.64, 0.147, 20.567], [0.365, 8.562, 20.539], [6.895, 4.771, 23.423], [5.954, 10.484, 21.66], [8.014, 9.039, 20.794], [9.851, 7.048, 22.642], [7.297, 7.762, 24.454], [6.022, 6.635, 23.502], [2.652, 10.442, 19.042], [9.965, 10.19, 22.387], [1.589, 3.57, 22.389], [2.065, 8.666, 24.343], [2.014, 1.801, 20.686], [8.494, 8.179, 14.068], [0.711, 6.941, 24.102], [1.808, 6.83, 22.404], [8.193, 6.839, 19.328], [6.632, 7.577, 20.373], [2.626, 5.138, 20.669], [1.977, 5.046, 24.412], [3.48, 1.771, 19.203], [9.28, 6.572, 16.592], [10.054, 10.415, 18.92], [9.349, 8.578, 19.17], [5.302, 3.572, 19.595], [8.804, 5.258, 22.644], [5.339, 6.997, 18.89], [0.686, 3.45, 20.294], [7.541, 4.584, 17.652], [1.447, 6.898, 20.231], [3.108, 5.191, 22.703], [0.596, 3.403, 24.083], [4.557, 1.312, 20.814], [8.467, 8.558, 23.049], [9.98, 1.438, 24.371], [3.884, 8.855, 19.024], [0.332, 7.25, 18.327], [5.586, 9.44, 19.904], [7.464, 10.352, 23.047], [9.254, 5.211, 18.41], [10.001, 5.229, 24.424], [3.744, 0.534, 14.871], [5.481, 8.406, 22.265], [7.496, 6.876, 22.087], [3.098, 8.235, 20.813], [4.026, 6.782, 23.764], [4.392, 0.039, 22.95], [5.983, 9.283, 13.771], [7.469, 1.697, 17.727], [6.11, 3.33, 17.552], [10.019, 1.783, 21.043], [4.427, 1.907, 17.478], [0.772, 10.288, 23.977], [2.862, 3.595, 15.449], [5.84, 2.886, 15.573], [7.016, 9.765, 12.405], [0.421, 5.014, 17.06], [6.392, 10.44, 15.924], [6.199, 6.845, 16.072], [4.123, 2.074, 15.632], [4.729, 9.584, 15.254], [9.847, 1.045, 12.512], [2.227, 4.448, 17.033], [5.992, 8.645, 11.199], [2.494, 5.94, 13.816], [9.991, 9.044, 14.643], [7.774, 4.9, 14.354], [4.436, 4.86, 17.459], [7.84, 0.157, 16.858], [6.36, 3.851, 14.028], [2.939, 6.925, 18.759], [0.331, 9.942, 13.132], [9.278, 10.47, 15.774], [9.899, 3.402, 18.879], [4.364, 8.886, 17.086], [7.797, 9.218, 17.892]]}, "structure_after_r2SCAN": {"cell_angstrom": [10.5, 10.5, 30.0], "elements": "O O Si Si Si O O O Si O O Si O O Si O Si O Si Si O O O O O Si O Si O O O O Si O Si Si O O Si O O O O Si O O O O O O Si O O Si O O O O O O Si O Si O Si Si O O O Si Si O O O O O O O Hf O O Hf O Hf O Hf Hf O Hf O Hf Hf O O Hf O O O Hf O O O O O O Hf O O Hf O O Hf O O Hf O Hf O Hf O Hf Hf Hf O Hf O Hf O O O Hf O O O O O O O O O Hf O O Hf O O W O O O Ga Ga Ga Ga O O Ga O O W Ga O O O O O O", "tags": "11100011100110011011101000011110000000100010011110101111001111101011100022111121112122111221121122212221122111211111211112212211121212112211111211111111111111111111111", "positions_angstrom": [[5.935, 0.617, 11.537], [9.918, 0.912, 10.667], [0.64, 6.35, 11.225], [5.177, 0.056, 7.211], [10.236, 8.836, 7.597], [8.065, 0.122, 8.91], [5.091, 4.817, 13.878], [2.103, 10.301, 10.907], [6.774, 3.435, 11.044], [1.141, 4.42, 7.991], [4.697, 5.555, 6.031], [1.234, 7.039, 16.858], [8.017, 4.385, 10.605], [2.021, 5.082, 5.626], [1.091, 3.98, 6.425], [1.157, 7.806, 11.713], [3.571, 7.536, 13.684], [6.965, 6.523, 7.174], [9.191, 10.16, 9.992], [4.764, 5.069, 9.743], [1.037, 6.354, 9.657], [5.476, 10.496, 8.774], [8.072, 6.811, 9.559], [4.266, 1.364, 6.812], [8.49, 2.088, 7.182], [3.159, 6.142, 6.156], [2.283, 10.496, 5.841], [5.504, 1.072, 9.994], [1.201, 4.949, 11.797], [1.748, 2.476, 10.768], [5.026, 6.64, 10.012], [9.384, 10.019, 6.801], [2.674, 8.983, 6.355], [4.204, 9.258, 6.932], [2.622, 1.268, 6.825], [8.585, 3.684, 6.838], [8.774, 4.814, 8.018], [2.877, 6.382, 7.744], [2.418, 1.189, 10.031], [6.706, 0.15, 6.605], [2.934, 7.616, 5.473], [1.292, 8.655, 7.186], [2.829, 3.536, 13.076], [8.154, 0.487, 7.332], [1.854, 2.555, 6.246], [8.516, 9.296, 11.211], [3.187, 4.732, 9.695], [4.362, 8.105, 14.982], [0.324, 2.635, 12.934], [9.471, 7.399, 7.404], [3.539, 4.604, 14.061], [7.084, 4.106, 6.247], [4.529, 7.113, 12.487], [1.504, 3.381, 12.122], [6.575, 2.285, 9.883], [5.36, 4.24, 10.974], [10.009, 3.853, 5.992], [5.543, 4.683, 8.394], [2.827, 8.89, 13.174], [9.585, 6.32, 11.596], [8.188, 5.958, 10.929], [6.968, 6.394, 11.9], [1.672, 9.286, 12.116], [2.164, 1.002, 8.384], [5.658, 7.218, 11.381], [2.068, 5.464, 8.807], [7.013, 3.011, 12.566], [3.99, 1.544, 10.171], [8.311, 0.597, 13.022], [8.352, 6.4, 8.037], [6.032, 5.204, 6.921], [10.206, 9.215, 9.178], [10.619, 3.832, 22.977], [3.113, 10.692, 22.358], [8.089, 2.398, 21.916], [3.09, 3.785, 18.759], [1.356, 8.252, 15.732], [2.92, 6.47, 16.669], [4.555, 9.092, 22.807], [1.082, 5.834, 20.713], [8.931, 4.983, 20.977], [8.49, 6.715, 15.59], [11.197, 9.176, 24.622], [7.264, 4.213, 21.626], [3.143, 2.097, 24.283], [4.324, 2.056, 22.62], [4.868, 7.214, 16.763], [6.28, 6.168, 21.491], [5.358, 5.9, 19.56], [5.372, 3.874, 22.773], [9.93, 1.913, 22.772], [1.81, 0.563, 20.648], [1.442, 8.996, 20.63], [8.054, 5.248, 23.518], [7.121, 11.002, 21.748], [9.085, 9.592, 20.881], [11.01, 7.526, 22.736], [8.456, 8.239, 24.548], [7.181, 7.112, 23.597], [3.746, 10.917, 19.283], [11.124, 10.667, 22.482], [2.748, 4.048, 22.484], [3.224, 9.144, 24.437], [3.122, 2.297, 20.86], [9.13, 8.184, 14.469], [1.87, 7.418, 24.197], [2.967, 7.308, 22.498], [9.216, 7.35, 19.53], [7.676, 8.115, 20.539], [3.765, 5.614, 20.731], [3.136, 5.523, 24.506], [4.525, 2.287, 19.38], [9.991, 7.062, 16.957], [11.234, 10.839, 19.016], [10.399, 9.071, 19.244], [6.315, 4.031, 19.647], [9.963, 5.736, 22.738], [6.398, 7.548, 19.08], [1.684, 3.878, 20.454], [8.342, 5.088, 17.633], [2.491, 7.317, 20.354], [4.267, 5.669, 22.798], [1.755, 3.88, 24.178], [5.707, 1.848, 20.937], [9.626, 9.035, 23.143], [11.139, 1.915, 24.465], [4.971, 9.311, 19.128], [1.294, 7.583, 18.499], [6.642, 9.979, 20.004], [8.623, 10.829, 23.141], [9.969, 5.591, 18.686], [11.16, 5.706, 24.518], [4.433, 0.843, 14.987], [6.64, 8.884, 22.36], [8.652, 7.37, 22.192], [4.223, 8.651, 20.902], [5.185, 7.259, 23.858], [5.551, 0.516, 23.045], [6.387, 9.311, 13.786], [8.285, 2.15, 17.472], [6.886, 3.801, 17.464], [11.143, 2.192, 21.139], [5.293, 2.3, 17.573], [1.931, 10.765, 24.071], [3.425, 3.812, 15.606], [6.444, 3.282, 15.564], [7.086, 9.938, 12.288], [0.967, 5.313, 17.148], [7.093, 10.593, 15.953], [6.7, 7.201, 16.079], [4.803, 2.385, 15.749], [5.343, 9.831, 15.323], [10.013, 1.106, 12.471], [2.706, 4.647, 17.148], [6.107, 8.722, 11.16], [2.823, 6.098, 14.025], [10.585, 9.173, 14.774], [8.206, 5.171, 14.467], [5.352, 5.294, 17.581], [8.576, 0.522, 16.762], [6.809, 4.185, 13.936], [3.972, 7.399, 18.799], [0.546, 10.041, 13.085], [9.97, 10.801, 15.639], [10.776, 3.862, 19.144], [5.068, 9.235, 17.126], [8.808, 9.795, 18.02]]}, "run_times": ["melt and quench of 2 cells with the learned potential PET-MAD, 64 runs (167 atoms): 2,090 to 6,713 s each on 4 vCPUs (AMD EPYC, Intel Xeon).", "r²SCAN relaxation, 127 runs (167 atoms): 114 to 1,337 s each on 16 vCPUs (AMD EPYC, Intel Xeon).", "HSE06 single point, 4 runs (167 atoms): 432 to 1,443 s each on 16 vCPUs (AMD EPYC, Intel Xeon)."]}